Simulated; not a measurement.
{"formula": "Sn3N4", "space_group": "Fd-3m", "property": "an insulator's gap by self-consistent GW, with excitons in the screening", "method": {"name": "QSGW with the vertex, starting from the crystal as relaxed in r²SCAN", "program": "VASP 6.6.1; our DFT code", "as_run": ["QSGW with the vertex, by VASP on top of our DFT code's G₀W₀, on the structure that r²SCAN relaxed in our DFT code, without spin–orbit coupling or phonons. Starting from HSE06, the levels and orbitals are iterated in both G and the screening, first plainly and then with the attraction between electrons and holes in the screening."], "by_quantity": ["band gap, least direct gap: QSGW with the vertex"], "in_general": "Quasiparticle self-consistent GW, with a vertex that adds the attraction between electrons and holes to its screening, and so removes most of plain QSGW's excess. A like method missed measured gaps by 0.3 eV on average over 101 crystals (Großmann and colleagues, 2025). Spin–orbit coupling and phonons, which both narrow gaps, are left out. Our DFT code calculates the first step and VASP the further cycles. Our own scripts extrapolate the first step in plane waves and k-points, add the cycles' change, corrected for their coarse mesh, and interpolate onto denser bands.", "caveats": ["The vertex's step is from 8 k-points, with 62 filled bands and 20 empty ones. The numerical error is about ±0.15 eV, its largest part from the vertex's bands and cycles."]}, "notes": ["QSGW with the vertex, by VASP on top of our DFT code's G₀W₀, on the structure that r²SCAN relaxed in our DFT code, without spin–orbit coupling or phonons. Starting from HSE06, the levels and orbitals are iterated in both G and the screening, first plainly and then with the attraction between electrons and holes in the screening.", "The attraction between electrons and holes makes the electrons screen more strongly, and that is what narrows the gap."], "values": {"band_gap_by_QSGW_with_the_vertex_in_eV": 1.92, "least_direct_gap_by_QSGW_with_the_vertex_in_eV": 1.92}, "structure": {"origin_choice": 2, "cell": {"a": 9.037}, "sites": [["Sn", "8a", 0.125, 0.125, 0.125], ["Sn", "16d", 0.5, 0.5, 0.5], ["N", "32e", 0.259, 0.259, 0.259]], "relaxed_in": "r²SCAN", "starting_structure": "a calculated one from the Materials Project"}, "notes_on_the_results": {"notes": ["Band gap by QSGW with the vertex: 1.92 eV, direct, at Γ. Other k-points, in another valley or along a flat band, lie so near an edge in energy that whether the gap is direct is too close to tell. Taken at face value, the valence band is about as high at a point near k = (0.62, 0.62, 0) as at Γ. Here k is in the reciprocal axes of the conventional cell.", "Between the two edge states HSE06 gives a gap of 1.64 eV, one step of GW from it gives 1.88, QSGW gives 2.09 and QSGW with the vertex gives 1.92.", "Spin–orbit coupling changes r²SCAN's gap by under 0.02 eV, which isn't included."], "on_the_method": {"uncertainty_of_the_calculation": {"band gap": "0.15 eV"}}}, "run_times": {"this_calculation": ["Our DFT code, G₀W₀@HSE06 quasiparticle energies with their ground state (14 atoms, 3×3×3 k-mesh, 481 bands, 100 eV screening cutoff): 29 s on 4 vCPUs (AMD EPYC).", "Our DFT code, G₀W₀@HSE06 quasiparticle energies with their ground state (14 atoms, 4×4×4 k-mesh, 481 bands, 100 eV screening cutoff): 29 s on 16 vCPUs (AMD EPYC).", "Our DFT code, G₀W₀@r²SCAN quasiparticle energies with their ground state, 4 runs (14 atoms, 4 k-points): from 5 s (481 bands, 100 eV screening cutoff) to 37 s (1,842 bands, 260 eV screening cutoff) on 4 vCPUs (AMD EPYC), summing to 63 s.", "Our DFT code, r²SCAN single point with band energies (14 atoms, 5×5×5 k-mesh, bands at 7 k-points): 4 s on 4 vCPUs (AMD EPYC).", "Our DFT code, r²SCAN+SOC single point with band energies (14 atoms, 5×5×5 k-mesh, with a search for the band edges over many further k-points): 9 s on 16 vCPUs (Intel Xeon)."]}}